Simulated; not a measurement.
{"formula": "Ba2Zn4GeSi3", "space_group": "P-4m2", "property": "Bader charges", "method": {"name": "r²SCAN, with Bader's analysis of the density", "program": "our DFT code", "known_error": "In our tests on over 100 crystals, our DFT code's and VASP's mean charges of an element differed by 0.01 e in the median, and by about 0.3 e at most, in perchlorates, where our DFT code's match a calculation with all the electrons."}, "notes": ["Sites are numbered by element in the order of the structure's list, and are given only where an element's atoms differ by 0.05 e or more.", "A Bader charge is not an oxidation state: in a salt it's usually smaller, and in an alloy it also counts how the atoms share the space.", "Our own script averages the atoms' charges, and gives any maximum of the density on a bond between two like atoms of a non-metal or metalloid to those atoms.", "Electrons between the atoms, as in an electride, count as an atom's unless the density has a maximum there."], "values": {"mean_charges_e": {"Ba": 1.22, "Zn": 0.06, "Ge": -0.49, "Si": -0.73}, "charges_of_unlike_sites_e": {"Zn1": 0.1, "Zn2": 0.1, "Zn3": 0.02, "Si1": -0.53, "Si2": -0.83}, "mean_basin_volumes_Å3": {"Ba": 24.7, "Zn": 16.4, "Ge": 22.7, "Si": 23.4}}, "structure": {"cell": {"a": 4.439, "c": 10.554}, "sites": [["Ba", "2g", 0, 0.5, 0.2455], ["Zn", "1a", 0, 0, 0], ["Zn", "1b", 0.5, 0.5, 0], ["Zn", "2g", 0, 0.5, 0.6316], ["Ge", "1c", 0.5, 0.5, 0.5], ["Si", "1d", 0, 0, 0.5], ["Si", "2g", 0, 0.5, 0.8723]], "relaxed_in": "r²SCAN", "starting_structure": "a calculated one from the Alexandria database"}, "ground_state": {"method": "r²SCAN", "program": "our DFT code", "energy_above_hull_meV_per_atom": 38, "magnetic_order": "none"}, "run_times": {"this_property": ["Our DFT code, r²SCAN single point with Bader charges (10 atoms, 432 k-points): 34 s on 4 vCPUs (AMD EPYC)."]}}